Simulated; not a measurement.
{"formula": "Cs3ZnH5", "space_group": "I4/mcm", "property": "relaxed structure and formation energy", "method": {"name": "r²SCAN", "program": "dft", "known_error": "On compounds other than oxides and halides in our tests, it missed measured formation enthalpies by 0.06 eV per atom and volumes by 1.6% on average. Its competing phases and elements may have used one too. Put on one zero, their energies agreed within 0.13 meV per atom in nine of ten, but about one magnetic run in fifty ended in another state."}, "notes": ["A learned potential took the relaxation's first steps, and DFT finished it. No distortion of lower symmetry was looked for, except any that an order of spins or orbitals brings, so the crystal may be unstable against one.", "The hull is built from a list of measured and predicted phases of these elements, in the same method. Most of those were relaxed by a learned potential and then loosely by DFT, which in a few left the potential's cell as it was.", "The formation energy leaves out zero-point energy, which matters with so much hydrogen.", "A label such as Cs1 counts that element's sites, in the structure's order.", "The formation energy is relative to bcc Cs, hcp Zn and H₂ molecules.", "Our list of phases has no other structure of this formula, so none was compared.", "The gap in r²SCAN is typically 20 to 30% too narrow, by our tests."], "structure": {"cell": {"a": 8.246, "c": 12.206}, "sites": [["Cs", "4a", 0, 0, 0.25], ["Cs", "8h", 0.1781, 0.6781, 0], ["Zn", "4b", 0, 0.5, 0.25], ["H", "4c", 0, 0, 0], ["H", "16l", 0.1149, 0.6149, 0.3297]], "relaxed_in": "r²SCAN", "before_relaxation": {"source": "a calculated one from the Materials Project", "space_group": "I4/mcm", "cell": {"a": 8.248, "c": 12.213}, "sites": [["Cs", "4a", 0, 0, 0.25], ["Cs", "8h", 0.1789, 0.6789, 0], ["Zn", "4b", 0, 0.5, 0.25], ["H", "4c", 0, 0, 0], ["H", "16l", 0.1148, 0.6148, 0.3299]]}}, "values": {"formation_energy_eV_per_atom": -0.325, "energy_above_hull_meV_per_atom": 0, "cohesive_energy_eV_per_atom": 2.01, "band_gap_eV": 3.12, "gap_is_direct": true, "least_direct_gap_eV": 3.12, "density_g_per_cm3": 3.75, "volume_Å3_per_atom": 23.06, "magnetic_order": "none", "dimensions_of_bonding": 3, "is_polar": false, "nearest_neighbours_Å": {"Zn–H": 1.66, "Cs–H": 3.03}, "neighbours": {"Cs1": "10 H (2 at 3.05 and 8 at 3.45 Å)", "Cs2": "8 H (2 at 3.03, 2 at 3.19 and 4 at 3.23 Å)", "Zn": "4 H at 1.66 Å [ZnH₄ tetrahedron]", "H1": "6 Cs (4 at 3.03 and 2 at 3.05 Å)", "H2": "1 Zn at 1.66 Å and 5 Cs (1 at 3.19, 2 at 3.23 and 2 at 3.45 Å)"}, "shortest_distances_of_other_pairs_Å": {"Cs–Zn": 3.69}, "lowest_mixture_of_other_formulas": [{"formula": "Cs2ZnH4", "space_group": "Pnma", "share_of_atoms": 0.778, "formation_energy_eV_per_atom": -0.343, "structure_is_from": "the Materials Project"}, {"formula": "CsH", "space_group": "Fm-3m", "share_of_atoms": 0.222, "formation_energy_eV_per_atom": -0.26, "structure_is_from": "the Materials Project"}], "energy_above_that_mixture_meV_per_atom": 0}, "notes_on_the_results": {"notes": ["The relaxed crystal is itself among the listed phases, one from the Materials Project, and the Materials Project or the COD lists a sample in its space group.", "No moments survive from a start with parallel spins.", "The band gap is direct, at Γ."]}, "run_times": {"relaxation_and_ground_state": ["r²SCAN single point, 2 runs (18 atoms): 12 s (3×3×3 k-mesh, spin-polarised) and 14 s (5×5×5 k-mesh) on 4 vCPUs (AMD EPYC).", "r²SCAN relaxation (18 atoms, 3×3×3 k-mesh, 5 steps): 15 s on 4 vCPUs (AMD EPYC).", "r²SCAN single point with band energies (18 atoms, 3×3×3 k-mesh, bands at 37 k-points): 7 s on 16 vCPUs (AMD EPYC).", "r²SCAN single point with band energies (18 atoms, 3×3×3 k-mesh, bands at 3 k-points): 8 s on 4 vCPUs (AMD EPYC).", "Together these used 5.1 vCPU-minutes."]}}